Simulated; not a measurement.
{"material": "amorphous SiO₂/largely crystalline HfO₂ with an oxide layer of 50% Hg and 50% Sc", "family": "dipole layers between amorphous silica and largely crystalline hafnia", "design": {"dopant": "Sc", "codopant": "Hg", "share": 50}, "added_cations_1e14_per_cm2": {"Hg": 3.63, "Sc": 3.63}, "method": "Learned potentials made this structure. NEP89 quenched the two films, and PET-MAD relaxed them, and then, with every mass set to 25 u, melted the middle of the stack at 5000 K, held it at 3200 K for 4.5 ps, cooled it to 1400 K in 9 ps and then to 100 K, and relaxed it. r²SCAN at 500 eV (PAW, Γ point, dipole correction) then relaxed it for up to 12 steps, towards 0.12 eV/Å. Atoms tagged 0 stayed where the potentials put them, and those tagged 2 moved as one body. The undoped stacks' and crystalline oxides' values were calculated beforehand in the DFT code, with the same PAW files. A threshold shift is the vacuum step of a blank, which is the same stack with a layer of HfO₂, less this stack's.", "check_against_measurements": "This method missed its check: for six elements, differences between mean shifts were 0.32 V off, where 0.25 was allowed and predicting no change gives 0.44. That supports a large change's direction, and not its size. The other quantities are unchecked. No measured shift was compared for Hg. Measured with Sc alone, in other stacks: −0.05 V for a whole film of its oxide, with fixed charge taken out (Adachi et al., ECS Transactions 11(4), 157, 2007).", "limits": "There is no silicon channel, gate metal or fixed charge, and the layer was put at the interface by hand. The potentials have no explicit long-range electrostatics. PET-MAD's energies favour large dipoles more than r²SCAN's do, so it probably exaggerates differences between layers. The slab's free faces can set its gap. The melt's height is fixed by an assumed volume for each oxide, which the added thickness mostly repeats.", "note": "This is one small glass. Its step scatters from glass to glass by 0.6 to 1.2 V, depending on the layer, so only the mean of many is a prediction. A state's shares are as the DFT code divides it among the atoms, and another division would give other shares.", "zero_of_the_shifts": "The blank only adds HfO₂ to HfO₂, which should shift nothing, yet its vacuum step lies 0.26 ± 0.05 V from that of the stack with no layer, for an unknown cause. So the zero of these shifts is unsure by about that much, and those from the blank were mostly more negative than the measured ones.", "r2SCAN": {"vacuum_step_hafnia_less_silica_eV": -1.668, "slab_gap_eV": 3.137, "highest_filled_state_shares": {"O": 0.94, "Si": 0.0, "Hf": 0.05, "Sc": 0.0, "Hg": 0.0}, "lowest_empty_state_shares": {"O": 0.51, "Si": 0.0, "Hf": 0.08, "Sc": 0.05, "Hg": 0.36}, "threshold_shift_V": 0.023, "largest_force_left_eV_per_angstrom": 0.096, "dopants": {"Hg": {"effective_coordination_number": 2.05, "oxygen_bond_angstrom": 2.031, "share_of_its_oxygens_on_Si": 0.25, "share_of_its_oxygens_on_Hf": 0.5}, "Sc": {"effective_coordination_number": 4.45, "oxygen_bond_angstrom": 2.05, "share_of_its_oxygens_on_Si": 0.47, "share_of_its_oxygens_on_Hf": 0.47}}, "Si_O_Si_bridges": 43, "oxygens_on_one_Si": 10, "O_O_bonds": 0}, "structure_from_the_learned_potentials": {"cell_angstrom": [10.5, 10.5, 29.0], "elements": "O Si Si O O Si Si O O Si O O Si O O O O O Si O O O O O O O O O Si O O Si O O O Si Si O O O Si O O O Si O O Si O O Si Si Si O Si O O O O Si O O Si Si Si O Si Si O O O O O O Hf O Hf Hf O O O O Hf Hf O Hf O O O O O O Hf Hf O O Hf Hf O O Hf O O Hf Hf O O O O Hf Hf O O Hf O O Hf O O O O O Hf O O Hf O Hf O Hf O O O O Hf O O O Hf O O O O Hf Sc O O O O Hg O O Hg Sc Sc O Hg O O O Sc Hg", "tags": "011101000001011010001111010101010000000011110111101000111001010111011001112211222121221112221211221122122221111211211122121212111222221211221121111111111111111111", "positions_angstrom": [[0.079, 10.281, 7.7], [8.104, 3.099, 11.597], [6.534, 5.513, 12.917], [0.71, 4.109, 9.878], [1.404, 2.57, 7.496], [6.7, 3.475, 9.103], [5.028, 10.358, 7.064], [2.867, 2.865, 5.386], [10.083, 4.404, 7.72], [9.795, 4.608, 6.108], [2.537, 8.238, 8.468], [8.072, 3.313, 9.995], [1.362, 2.436, 5.875], [2.177, 1.742, 18.431], [3.151, 10.25, 10.329], [9.0, 10.304, 5.541], [8.464, 8.215, 11.642], [5.268, 10.115, 8.643], [1.043, 3.939, 8.296], [8.203, 4.44, 5.757], [8.768, 9.035, 9.151], [6.886, 7.326, 9.695], [1.035, 0.557, 11.81], [0.772, 9.108, 10.093], [4.459, 1.349, 6.761], [9.078, 0.148, 12.721], [0.972, 0.906, 5.484], [4.651, 8.04, 10.47], [0.024, 10.211, 6.063], [4.526, 7.835, 13.759], [4.045, 9.175, 6.531], [5.599, 1.669, 11.214], [6.815, 3.069, 7.54], [0.403, 8.743, 5.541], [2.076, 5.134, 7.901], [9.358, 0.05, 8.752], [3.682, 5.298, 8.123], [0.218, 3.483, 5.348], [10.279, 6.094, 5.658], [7.656, 1.917, 5.421], [5.601, 6.343, 10.033], [7.411, 3.816, 16.393], [7.685, 4.478, 12.378], [4.386, 2.311, 12.029], [0.621, 7.326, 6.281], [4.055, 5.711, 9.665], [6.983, 2.005, 12.028], [4.658, 9.647, 10.099], [5.57, 0.036, 11.142], [2.228, 7.192, 6.071], [1.329, 4.643, 13.188], [4.264, 2.882, 6.232], [7.805, 0.562, 6.286], [8.265, 0.832, 7.831], [9.979, 1.007, 11.687], [5.672, 2.387, 9.757], [6.315, 5.012, 9.299], [6.435, 10.212, 6.282], [4.238, 3.925, 7.489], [0.206, 5.558, 10.511], [4.31, 6.599, 7.37], [1.384, 6.625, 10.17], [3.308, 7.849, 7.08], [1.832, 9.783, 11.167], [1.138, 7.859, 9.128], [9.612, 0.868, 10.1], [7.058, 3.302, 5.969], [8.389, 7.753, 10.102], [5.564, 6.017, 11.712], [5.545, 3.432, 5.353], [0.199, 7.421, 7.866], [9.571, 2.562, 12.034], [0.957, 9.008, 18.274], [4.723, 5.156, 17.696], [4.245, 3.769, 22.126], [0.363, 3.772, 23.601], [5.715, 9.036, 19.473], [0.26, 5.337, 19.491], [5.66, 5.524, 21.644], [3.131, 5.519, 21.838], [2.805, 0.268, 23.649], [9.936, 5.006, 17.662], [6.909, 2.018, 23.227], [7.169, 8.403, 17.005], [8.382, 5.519, 21.839], [6.91, 9.018, 23.227], [9.887, 0.314, 20.024], [2.038, 10.265, 15.845], [6.678, 7.13, 18.786], [8.054, 7.268, 23.651], [5.614, 3.772, 23.599], [5.658, 2.022, 21.641], [5.953, 4.996, 16.086], [1.66, 9.017, 23.228], [0.45, 4.98, 14.568], [9.563, 3.68, 19.943], [1.659, 5.518, 23.229], [4.246, 7.269, 22.128], [7.41, 6.733, 13.581], [2.761, 5.418, 13.019], [1.659, 2.018, 23.227], [0.364, 0.272, 23.6], [1.946, 5.7, 18.377], [9.497, 3.769, 22.127], [9.496, 7.271, 22.127], [0.363, 7.274, 23.603], [0.409, 2.023, 21.643], [4.298, 1.933, 14.982], [7.293, 1.688, 18.469], [9.587, 9.022, 19.221], [5.699, 5.582, 19.467], [3.132, 9.018, 21.839], [2.26, 8.679, 12.253], [8.346, 9.003, 13.425], [8.055, 0.268, 23.649], [2.38, 3.659, 16.504], [0.532, 8.85, 16.165], [4.414, 3.836, 20.017], [2.804, 7.266, 23.651], [3.131, 2.021, 21.838], [4.322, 7.394, 19.934], [8.381, 9.02, 21.839], [3.043, 3.817, 18.464], [2.805, 3.768, 23.652], [7.145, 9.541, 15.125], [9.495, 0.27, 22.126], [1.563, 3.748, 19.838], [5.666, 2.122, 19.382], [5.389, 9.17, 17.502], [4.245, 0.27, 22.126], [5.613, 0.273, 23.599], [0.41, 5.524, 21.644], [8.382, 2.02, 21.837], [5.613, 7.272, 23.602], [0.487, 1.991, 19.457], [0.41, 9.022, 21.643], [7.604, 9.397, 19.013], [5.567, 4.77, 14.046], [6.91, 5.518, 23.228], [5.66, 9.022, 21.644], [6.909, 4.072, 19.293], [6.882, 6.659, 16.163], [8.055, 3.768, 23.651], [8.433, 3.297, 18.064], [1.084, 5.289, 16.504], [1.433, 7.201, 16.042], [9.865, 8.528, 14.512], [0.235, 5.218, 12.096], [9.351, 6.366, 10.067], [3.333, 9.053, 14.758], [4.81, 0.294, 19.937], [9.981, 2.11, 17.788], [5.754, 0.532, 15.036], [3.771, 3.329, 13.49], [3.573, 7.172, 12.202], [4.498, 2.365, 17.78], [9.19, 5.908, 14.179], [9.223, 8.718, 17.187], [1.819, 3.128, 13.346], [9.78, 7.161, 19.961], [2.913, 1.645, 16.548], [2.585, 8.104, 19.05]]}, "structure_after_r2SCAN": {"cell_angstrom": [10.5, 10.5, 29.0], "elements": "O Si Si O O Si Si O O Si O O Si O O O O O Si O O O O O O O O O Si O O Si O O O Si Si O O O Si O O O Si O O Si O O Si Si Si O Si O O O O Si O O Si Si Si O Si Si O O O O O O Hf O Hf Hf O O O O Hf Hf O Hf O O O O O O Hf Hf O O Hf Hf O O Hf O O Hf Hf O O O O Hf Hf O O Hf O O Hf O O O O O Hf O O Hf O Hf O Hf O O O O Hf O O O Hf O O O O Hf Sc O O O O Hg O O Hg Sc Sc O Hg O O O Sc Hg", "tags": "011101000001011010001111010101010000000011110111101000111001010111011001112211222121221112221211221122122221111211211122121212111222221211221121111111111111111111", "positions_angstrom": [[0.079, 10.281, 7.7], [8.158, 3.088, 11.563], [6.611, 5.526, 12.851], [0.7, 4.124, 9.876], [1.404, 2.57, 7.496], [6.737, 3.456, 9.099], [5.028, 10.358, 7.064], [2.867, 2.865, 5.386], [10.083, 4.404, 7.72], [9.795, 4.608, 6.108], [2.537, 8.238, 8.468], [8.122, 3.295, 9.961], [1.362, 2.436, 5.875], [2.343, 2.05, 18.343], [3.16, 10.292, 10.271], [9.0, 10.304, 5.541], [8.319, 8.246, 11.602], [5.268, 10.115, 8.643], [1.043, 3.939, 8.296], [8.203, 4.44, 5.757], [8.77, 9.046, 9.143], [6.875, 7.323, 9.579], [1.105, 0.615, 11.763], [0.781, 9.122, 10.096], [4.459, 1.349, 6.761], [9.173, 0.155, 12.669], [0.972, 0.906, 5.484], [4.67, 8.083, 10.478], [0.024, 10.211, 6.063], [4.602, 7.979, 13.773], [4.045, 9.175, 6.531], [5.645, 1.685, 11.221], [6.815, 3.069, 7.54], [0.403, 8.743, 5.541], [2.076, 5.134, 7.901], [9.358, 0.05, 8.752], [3.682, 5.298, 8.123], [0.218, 3.483, 5.348], [10.279, 6.094, 5.658], [7.656, 1.917, 5.421], [5.633, 6.326, 9.997], [7.604, 4.305, 16.282], [7.72, 4.468, 12.321], [4.477, 2.384, 12.046], [0.621, 7.326, 6.281], [4.084, 5.717, 9.656], [7.058, 1.977, 12.003], [4.664, 9.677, 10.096], [5.557, 0.059, 11.158], [2.228, 7.192, 6.071], [1.392, 4.742, 13.175], [4.264, 2.882, 6.232], [7.805, 0.562, 6.286], [8.265, 0.832, 7.831], [10.048, 1.041, 11.647], [5.714, 2.376, 9.755], [6.342, 4.985, 9.308], [6.435, 10.212, 6.282], [4.238, 3.925, 7.489], [0.205, 5.579, 10.503], [4.31, 6.599, 7.37], [1.381, 6.635, 10.154], [3.308, 7.849, 7.08], [1.864, 9.819, 11.13], [1.136, 7.872, 9.125], [9.646, 0.891, 10.076], [7.058, 3.302, 5.969], [8.351, 7.766, 10.072], [5.632, 6.061, 11.672], [5.545, 3.432, 5.353], [0.199, 7.421, 7.866], [9.63, 2.586, 12.013], [1.126, 9.278, 18.118], [4.904, 5.512, 17.594], [4.469, 4.142, 22.015], [0.587, 4.144, 23.49], [5.886, 9.406, 19.374], [0.456, 5.711, 19.378], [5.884, 5.897, 21.532], [3.355, 5.892, 21.727], [3.029, 0.64, 23.538], [10.118, 5.408, 17.559], [7.133, 2.391, 23.116], [7.33, 8.784, 16.923], [8.606, 5.892, 21.727], [7.134, 9.39, 23.116], [10.087, 0.676, 19.899], [2.133, 10.556, 15.694], [6.856, 7.493, 18.679], [8.278, 7.64, 23.539], [5.838, 4.145, 23.487], [5.882, 2.394, 21.53], [6.084, 5.398, 15.961], [1.884, 9.389, 23.117], [0.553, 5.121, 14.561], [9.75, 4.056, 19.828], [1.883, 5.89, 23.118], [4.47, 7.642, 22.016], [7.478, 6.713, 13.565], [2.816, 5.53, 13.005], [1.883, 2.391, 23.115], [0.588, 0.644, 23.489], [2.144, 6.061, 18.269], [9.721, 4.142, 22.015], [9.72, 7.643, 22.016], [0.587, 7.646, 23.492], [0.633, 2.395, 21.532], [4.4, 2.146, 14.939], [7.467, 2.08, 18.282], [9.774, 9.382, 19.108], [5.894, 5.942, 19.363], [3.356, 9.391, 21.727], [2.317, 8.736, 12.225], [8.372, 9.059, 13.381], [8.279, 0.64, 23.538], [2.564, 3.973, 16.397], [0.646, 9.129, 16.015], [4.608, 4.201, 19.903], [3.028, 7.638, 23.54], [3.355, 2.393, 21.726], [4.507, 7.757, 19.822], [8.605, 9.392, 21.727], [3.24, 4.149, 18.35], [3.029, 4.141, 23.541], [7.244, 9.801, 14.998], [9.719, 0.642, 22.014], [1.746, 4.102, 19.7], [5.863, 2.492, 19.251], [5.566, 9.581, 17.412], [4.469, 0.642, 22.014], [5.837, 0.646, 23.488], [0.634, 5.896, 21.533], [8.606, 2.393, 21.726], [5.837, 7.645, 23.491], [0.655, 2.362, 19.338], [0.634, 9.395, 21.531], [7.78, 9.749, 18.937], [5.612, 4.868, 13.991], [7.134, 5.89, 23.117], [5.884, 9.395, 21.532], [7.113, 4.444, 19.2], [6.972, 7.076, 16.068], [8.279, 4.14, 23.54], [8.613, 3.698, 17.939], [1.283, 5.617, 16.412], [1.594, 7.508, 15.899], [9.89, 8.585, 14.469], [0.27, 5.255, 12.091], [9.34, 6.395, 10.097], [3.44, 9.298, 14.683], [5.016, 0.675, 19.841], [10.173, 2.524, 17.659], [5.864, 0.784, 14.945], [3.853, 3.482, 13.456], [3.667, 7.275, 12.219], [4.657, 2.702, 17.684], [9.26, 5.967, 14.211], [9.375, 9.144, 17.087], [1.894, 3.233, 13.336], [9.976, 7.527, 19.853], [3.011, 1.936, 16.46], [2.78, 8.444, 18.899]]}, "run_times": ["melt and quench of 2 cells with the learned potential PET-MAD, 64 runs (162 atoms): 2,800 to 8,957 s each on 4 vCPUs (AMD EPYC, Intel Xeon).", "r²SCAN relaxation, 122 runs (162 atoms): 133 to 1,452 s each on 16 vCPUs (AMD EPYC, Intel Xeon).", "HSE06 single point, 2 runs (162 atoms): 422 to 810 s each on 16 vCPUs (AMD EPYC, Intel Xeon)."]}